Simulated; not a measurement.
{"formula": "LaF3", "space_group": "Pmmn", "property": "lattice thermal conductivity", "of": {"temperature_K": 300}, "method": {"name": "harmonic phonons by finite displacements in r²SCAN", "program": "Our DFT code for the forces and phonopy 4.13 for the interpolation, with our own scripts for the force constants and sums", "known_error": "In our tests of r²SCAN, 11 of 136 crystals with a measured structure had an imaginary mode, and in 7 crystals whose lowest mode was at 20i to 73i cm⁻¹, VASP's lay within 9 cm⁻¹ of it."}, "notes": ["Wavevectors q are in the reciprocal axes of the conventional cell.", "The remaining notes are on the crystal's structure and ground state.", "The gap of a halide in r²SCAN is typically 25 to 35% too narrow, by our tests."], "caution": "Some of these results are doubtful; see the notes after them.", "values": {"conductivity_W_per_m_K": null}, "structure": {"origin_choice": 2, "cell": {"a": 4.149, "b": 5.262, "c": 4.642}, "sites": [["La", "2a", 0.25, 0.25, 0.224], ["F", "2b", 0.25, 0.75, 0.116], ["F", "4e", 0.25, 0.0031, 0.6715]], "relaxed_in": "r²SCAN", "starting_structure": "a calculated one from the Materials Project"}, "ground_state": {"method": "r²SCAN", "program": "our DFT code", "energy_above_hull_meV_per_atom": 95, "magnetic_order": "none"}, "notes_on_the_results": {"notes": ["No conductivity was calculated, since the Boltzmann equation needs every phonon to be real.", "There are imaginary modes at 4 of the 14 wavevectors that were calculated. The lowest calculated mode is 116i cm⁻¹ at q = (0, 0, 1/2). It has 98% of its kinetic energy on F. F moves furthest. So the crystal would distort at 0 K, unless zero-point motion prevents it. Heat can make such a structure stable, which harmonic phonons can't show.", "The remaining notes are on the crystal's structure and ground state.", "The crystal lies 95 meV per atom above another structure of this formula, a measured one (COD 9017319) in space group P-3c1."]}, "run_times": {"this_property": ["Our DFT code, r²SCAN single point, 35 runs: from 8 s (8 atoms, 128 k-points) to 25 s (16 atoms, 64 k-points) on 4 vCPUs (AMD EPYC), summing to 11 min.", "Our DFT code, r²SCAN single point, 39 runs (32 atoms, 32 k-points): 9 to 23 s each on 16 vCPUs, summing to 9.6 min.", "Our DFT code, r²SCAN DFPT permittivity and Born charges with their ground state (8 atoms, 96 k-points, further k-points of its own for the field's response): 15 s on 4 vCPUs (AMD EPYC).", "phonopy, phonon spectrum and thermal properties from given force constants (8 atoms): 2 s on 4 vCPUs (AMD EPYC).", "phonopy, phonon density of states from given force constants (8 atoms): 2 s on 4 vCPUs (AMD EPYC).", "Together these used 3.3 vCPU-hours."]}}